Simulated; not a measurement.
{"film": "amorphous Hf₂Si₂O₅N₂", "guest": "Pd", "charge": "0", "method": "Plane-wave PAW DFT in our DFT code, at Γ, in fixed periodic cells with one added atom of the guest. Many starts were proposed by a learned potential, and r²SCAN found every structure here, with a cutoff of 330 eV, coarse grids and a held total spin. Energies are single points at those structures, with a free spin and the program's search for lower electronic states, in r²SCAN, r²SCAN+rVV10 and PBEsol at 570 eV, and in HSE06 and DD-PBE0 at 510 eV. (The cutoffs are smooth, and the program's warnings quote their upper ends, 10% higher.) Another method may prefer another site, spin or path than r²SCAN's. DD-PBE0 is PBE0 with 1/ε∞ of exact exchange, here 0.27. A full shell with a wide gap was tested for a magnetic state only in r²SCAN. There is no spin–orbit coupling, and no thermal or zero-point term. A cell's highest filled and lowest empty Kohn–Sham levels are given where they lie at the guest, shifted for its images, which can put them outside the gap.", "cells": "The film is modelled by 6 periodic cells, with no surface, which were chosen from 12 for a low energy, a wide gap and few dangling bonds. First the learned potential PET-MAD-S 1.6 quenched them from the melt at a median rate of about 70 K/ps, with springs to keep hot anions from pairing. r²SCAN, in an earlier build of our DFT code, then aged each by keeping whichever of over 100 local disturbances lowered it, and r²SCAN+rVV10 relaxed it to zero stress. This record uses 2 of them.", "check_against_measurements": "This film and charge haven't been checked. In the method's main check, which it missed, singly charged ions' barriers in SiO₂ and As₂Se₃ were about a quarter too low. Six looser comparisons were from 56% too low to 31% too high, and four disputed or doubtful measurements were missed by factors of 2 to 9.", "known_errors": "Cells' barriers scatter by a median 21% of their mean. A missed chain leaves a barrier too high, and a missed site too low. Searched twice as hard from another seed, 11 barriers under 2.8 eV moved by a mean of 7% (37% at worst). Higher ones are usually too high: 11 moved by a mean of 12% (39% at worst), mostly downwards. The RPA, at r²SCAN's structures, differed from 113 full shells' barriers by a mean of 4%, and VASP's r²SCAN from 14 barriers by 1%. In cells four times as large, 9 barriers at charge +1 moved by a mean of 1.4%, and 3 other saddles weren't found again. Real films have rarer and deeper traps, and other defects, than a few small cells do.", "film_alone": {"atoms_in_a_cell": {"Hf": 20, "N": 20, "O": 50, "Si": 20}, "density_g_per_cm3": 6.31, "r²SCAN_permittivity_at_Γ_as_a_median_of_three_cells": {"static": 11.9, "optical": 3.76}, "gap_at_Γ_eV": {"r²SCAN": 3.48, "r²SCAN+rVV10": 3.44, "PBEsol": 3.03, "HSE06": 4.38, "DD-PBE0": 5.3}}, "definitions": "A cell's barrier is the highest top on the lowest chain of hops found that takes the guest from its lowest site to a site at least 10 Å away, and counts from the lowest site. The search, in r²SCAN, pulled the guest from the low sites in many directions, ran elastic bands between some of them, converged the saddles that mattered, and relaxed to both sides of each. The other methods were run only at the first site and r²SCAN's one or two highest tops, so they can miss their own highest. It's that atom's own barrier, with no field and no other defect. The charge is the whole cell's, and the barrier has no correction for its images. The film's strain energy is that of its atoms as they stand, with the guest taken away, over the untouched film. Its lasting change compares the last site with the first, each emptied and relaxed. Two of the film's atoms count as bonded up to 0.33 Å over their covalent radii's sum, unless both are Si, Ge, B or P and they share two or more N, O or C neighbours. A bond is listed as broken or made only if their distance also changes by over 0.5 Å, and a metal's contacts with metals, Si or Ge aren't listed.", "this_charge's_mean_energy_over_the_stablest_at_mid-gap_eV": {"r²SCAN": 0.0, "HSE06": 0.0}, "mean_barrier_eV": {"PBEsol": 1.92, "HSE06": 2.13, "DD-PBE0": 2.14}, "methods_spread_percent_of_r²SCAN's": 12, "methods_agree_on_the_cells'_order": true, "rates": {"about": "log₁₀ of the rate a second of such a move, from each method's mean barrier, with an assumed prefactor of 10¹³ a second, no field, and the film and the charge unchanged. An error of 0.2 eV is 1.5 powers of ten at 400 °C.", "100 °C": {"r²SCAN": -16.3, "r²SCAN+rVV10": -16.3, "PBEsol": -12.9, "HSE06": -15.8, "DD-PBE0": -15.9, "r²SCAN's_slowest_and_fastest_cells": [-19.9, -12.8]}, "400 °C": {"r²SCAN": -3.2, "r²SCAN+rVV10": -3.2, "PBEsol": -1.4, "HSE06": -2.9, "DD-PBE0": -3.0, "r²SCAN's_slowest_and_fastest_cells": [-5.2, -1.3]}}, "by_cell": {"cell 1": {"search": "825 pulls and 26 bands met 122 sites and 44 converged saddles, in 19,837 force calls, of which the last 7,280 gained little or nothing. It had gone on from a lower site that was found after it first ended.", "barrier_eV": {"r²SCAN+rVV10": 2.4, "PBEsol": 2.04, "HSE06": 2.45, "DD-PBE0": 2.48}, "r²SCAN": {"lowest_site": {"film's_bonds_changed": {"broken": {"Hf–N": 2, "Hf–O": 1, "Si–N": 1, "Si–O": 2}, "made": {"Hf–O": 3, "Hf–N": 1, "Si–N": 1, "Si–O": 1}}, "neighbours_Å": "N 2.04, O 2.08, Si 2.22", "guest's_Bader_charge_e": -0.09, "cell's_moment_μB": 0, "highest_filled_level": {"over_the_film's_valence_edge_eV": 1.06, "share_on_the_guest": 0.69}, "film's_strain_energy_eV": 2.36, "atoms_within_3.6_Å_of_the_guest_xyz": "N -0.97 -1.36 -1.18; O 1.39 1.07 1.11; Si 0.04 -1.29 1.80; O 2.22 -1.56 0.15; Si -0.27 -1.19 -2.68; O -1.41 -0.88 2.56; O -1.15 2.83 0.48; O -0.31 0.38 -3.10; Hf 0.46 2.69 1.61; Hf 3.11 -0.04 1.08; N 1.36 -0.85 2.91; N -0.19 -2.93 1.73"}, "highest_top": {"distance_from_the_lowest_site_Å": 2.2, "film's_bonds_changed_since_then": {"broken": {"Hf–N": 2, "Hf–O": 2, "Si–N": 1, "Si–O": 1}, "made": {"Hf–N": 2, "Hf–O": 2, "Si–N": 1, "Si–O": 2}}, "neighbours_Å": "O 2.03, O 2.36, N 2.39, Si 2.42, Hf 2.66", "guest's_Bader_charge_e": -0.03, "cell's_moment_μB": 0, "highest_filled_level": {"over_the_film's_valence_edge_eV": 0.74, "share_on_the_guest": 0.57}, "film's_strain_energy_eV": 1.87, "atoms_within_3.6_Å_of_the_guest_xyz": "O -1.87 -0.24 0.76; O 1.96 0.82 -1.03; N 0.78 -2.09 -0.86; Si 1.67 -0.78 -1.56; Hf -0.95 1.06 2.25; Hf -1.06 -2.21 1.40; O 1.13 2.03 1.66; N 0.61 -0.70 -2.91; O -1.77 2.35 0.82; O -2.36 -0.45 -1.93; Hf -1.04 -1.88 -2.38; Hf 1.78 2.69 -0.24; N 2.98 -0.14 1.31; O -1.93 -2.60 -0.71; Si 2.18 0.88 2.35; O 0.22 3.21 -1.23; O 1.03 0.19 3.32; N -1.34 -0.83 3.17; O 0.69 -2.35 2.64"}, "hops": [{"top_eV": 1.82, "top_is": "the highest point of a pull or a band, as no saddle converged", "neighbours_at_the_top_Å": "N 2.12, Si 2.28, N 2.40, O 2.43", "next_site_eV": 1.01, "neighbours_there_Å": "N 2.08, N 2.20, O 2.59, Hf 2.70", "guest_moves_Å": 2.1, "film's_largest_move_Å": 1.5, "lesser_sites_passed": 1}, {"neighbours_at_the_top_Å": "O 2.03, O 2.36, N 2.39, Si 2.42, Hf 2.66", "next_site_eV": 0.65, "neighbours_there_Å": "N 2.08, N 2.13, Si 2.31, O 2.47, O 2.50, Hf 2.79", "guest_moves_Å": 4.5, "film's_largest_move_Å": 0.4}, {"top_eV": 1.6, "neighbours_at_the_top_Å": "O 2.04, O 2.25, O 2.36, Hf 2.56, Hf 2.62", "next_site_eV": 0.82, "neighbours_there_Å": "O 1.97, O 2.03, Hf 2.67", "guest_moves_Å": 2.9, "film's_largest_move_Å": 0.6, "lesser_sites_passed": 1}, {"top_eV": 1.08, "neighbours_at_the_top_Å": "O 2.06, O 2.30, N 2.43, Hf 2.64", "next_site_eV": 0.61, "neighbours_there_Å": "O 2.14, O 2.23, N 2.65, Hf 2.67", "guest_moves_Å": 1.5, "film's_largest_move_Å": 0.6}, {"top_eV": 2.16, "neighbours_at_the_top_Å": "O 2.34, Si 2.35, O 2.41, O 2.46, O 2.50, O 2.62, Si 2.67", "next_site_eV": 0.8, "neighbours_there_Å": "O 2.12, O 2.13, Hf 2.64, Hf 3.01", "guest_moves_Å": 4.6, "film's_largest_move_Å": 0.3, "lesser_sites_passed": 1}, {"top_eV": 1.83, "neighbours_at_the_top_Å": "N 2.14, O 2.30, Hf 2.54, O 2.56, N 2.61, O 2.65", "next_site_eV": 1.01, "neighbours_there_Å": "N 2.08, N 2.20, O 2.59, Hf 2.70", "guest_moves_Å": 3.4, "film's_largest_move_Å": 0.3}], "film's_bonds_changed_at_the_end": {"broken": {"Hf–N": 1, "Hf–O": 1, "Si–N": 1, "Si–O": 1}, "made": {"Hf–N": 2, "Hf–O": 1, "Si–N": 1, "Si–O": 2}}, "lasting_change_in_the_film_eV": -0.64}}, "cell 2": {"search": "290 pulls and 12 bands met 99 sites and 22 converged saddles, in 9,792 force calls, of which the last 3,897 gained little or nothing.", "barrier_eV": {"r²SCAN": 1.91, "r²SCAN+rVV10": 1.94, "PBEsol": 1.79, "HSE06": 1.81, "DD-PBE0": 1.81}, "r²SCAN": {"lowest_site": {"film's_bonds_changed": {"broken": {"Hf–O": 1, "Si–O": 1}, "made": {"Hf–O": 2, "Si–O": 1}}, "neighbours_Å": "N 2.03, O 2.22, O 2.59, Hf 2.94", "guest's_Bader_charge_e": -0.01, "cell's_moment_μB": 0, "highest_filled_level": {"over_the_film's_valence_edge_eV": 0.94, "share_on_the_guest": 0.62}, "film's_strain_energy_eV": 0.67, "atoms_within_3.6_Å_of_the_guest_xyz": "N -1.50 -1.36 -0.21; O 1.41 1.70 0.19; O -0.90 2.36 -0.58; O 2.69 -0.58 0.12; Hf -1.28 -1.37 2.12; Si -2.86 -0.37 -0.19; Si 2.72 0.98 -0.40; Hf 1.73 -1.97 1.32; O -2.68 0.29 1.31; O 0.60 -0.97 2.78; O 0.85 -0.84 -2.85; O 1.46 -2.72 -0.73; Hf 0.05 3.00 1.14; Hf -0.57 -3.08 -0.70; O -2.96 0.96 -1.45; O 0.06 -3.17 1.32; O -0.56 2.05 2.77"}, "highest_top": {"distance_from_the_lowest_site_Å": 2.5, "film's_bonds_changed_since_then": {"broken": {"Hf–O": 2, "Si–O": 1}, "made": {"Hf–O": 3, "Si–O": 1}}, "guest's_Bader_charge_e": -0.04, "cell's_moment_μB": 0, "highest_filled_level": {"over_the_film's_valence_edge_eV": 0.85, "share_on_the_guest": 0.68}, "film's_strain_energy_eV": 0.99, "atoms_within_3.6_Å_of_the_guest_xyz": "O 0.33 0.02 -2.14; O -1.68 0.72 1.25; O 1.12 0.16 1.91; Si 1.44 -1.03 -1.47; Si -1.27 -0.08 -2.40; O -2.02 1.14 -1.53; Si 2.41 -0.68 1.38; O 0.82 -2.54 -1.15; N 2.75 -0.88 -0.36; Si -2.58 1.36 0.08; Hf -0.42 1.26 2.83; O -1.73 -1.70 -2.42; O -3.10 -1.78 0.00"}, "hops": [{"top_eV": 0.38, "neighbours_at_the_top_Å": "N 2.06, O 2.33, Si 2.42, O 2.53", "next_site_eV": 0.03, "neighbours_there_Å": "N 2.11, O 2.14, Si 2.22, O 2.58", "guest_moves_Å": 1.1, "film's_largest_move_Å": 0.7}, {"top_eV": 1.91, "next_site_eV": 0.32, "neighbours_there_Å": "N 2.11, O 2.27, Hf 2.65", "guest_moves_Å": 5.0, "film's_largest_move_Å": 1.5, "lesser_sites_passed": 1}, {"top_eV": 0.82, "neighbours_at_the_top_Å": "O 2.34, O 2.39, N 2.40, Hf 2.50, O 2.54", "next_site_eV": 0.12, "neighbours_there_Å": "O 2.24, O 2.54, O 2.56, Hf 2.71, Hf 2.74", "guest_moves_Å": 5.1, "film's_largest_move_Å": 0.4, "lesser_sites_passed": 2}], "film's_bonds_changed_at_the_end": {"broken": {"Hf–O": 2, "Si–O": 1}, "made": {"Hf–O": 1, "Si–O": 1}}, "lasting_change_in_the_film_eV": 0.0}}}, "run_times": ["further relaxations at one charge, in r²SCAN at the searches' cutoff, in our DFT code, 2 runs (111 atoms): 90 to 104 s each on one H100.", "a stretch of the search for hops, in r²SCAN at the searches' cutoff, in our DFT code, 4 runs (111 atoms): 761 to 1,425 s each on one H100.", "bands that could complete a lower chain, in r²SCAN at the searches' cutoff, in our DFT code, 3 runs (111 atoms): 31 to 41 s each on one H100.", "relaxations of the film with the guest taken out, in r²SCAN at the searches' cutoff, in our DFT code, 3 runs (110 atoms): 281 to 439 s each on 4 vCPUs (AMD EPYC 9755).", "single points in r²SCAN, with the search for lower states, in our DFT code, 6 runs (110 to 111 atoms): 108 to 2,201 s each on 8 vCPUs (AMD EPYC 9755).", "single points in r²SCAN, then r²SCAN+rVV10, then PBEsol, with the search for lower states, in our DFT code, 4 runs (111 atoms): 256 to 392 s each on 8 vCPUs (AMD EPYC 9755).", "single points in HSE06, then DD-PBE0, with the search for lower states, in our DFT code, 4 runs (111 atoms): 40 to 44 s each on one H100."]}